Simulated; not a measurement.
{"subject": "Diffusion of one Co adatom on two layers of pseudomorphic Mo on Ru(0001)", "series": ["Adatoms on two layers of pseudomorphic Mo on Ru(0001), in which the adatom changes", "Co adatoms on Ru(0001), with a pseudomorphic cap beneath them, in which the cap changes"], "substrate": "The cell has Mo₃₂Ru₄₈ and one adatom, in 10.79 × 10.79 Å at 60°, and is 24.0 Å high. It was cut from the hcp crystal (a = 2.697 Å in r²SCAN+rVV10, and r²SCAN+rVV10's c/a of 1.577), with close-packed rows along x, and its lowest 32 atoms are held. The added element's arrangement is a chosen model, begun on the sites that continue the metal's own stacking, and wasn't compared with others, such as mixed, clustered or misfitted ones. The clean slab was relaxed in each semilocal method, also from one random shake, after which it distorted by up to 0.59 Å in r²SCAN+rVV10 (which lowers the cell by 1.24 eV). Each method keeps its own lowest structure, and the others' began from r²SCAN+rVV10's. No other reconstruction was tried, whatever the real face does.", "method": {"r²SCAN+rVV10": "Plane-wave PAW in the DFT code, with a cutoff of 510 eV (the middle of a smooth one), 3 × 3 k-points centred on Γ, Gaussian smearing of 0.15 eV extrapolated to zero, and a dipole correction. Spin is collinear, with a free moment. Each site and saddle is converged to 0.03 eV/Å on DFT's own forces, and each saddle's DFT curvature along its path is negative or nearly zero, unless a doubt says otherwise. Forces had an SCF tolerance of 1e-6 eV an atom, which is looser than the default. Each energy had the default, and the program's search for lower electronic states.", "PBEsol": "Converged in the same way at its own lattice constant (-0.2%), with a cutoff of 420 eV. Its points began at r²SCAN+rVV10's, and it had no search of its own for other sites or paths.", "RPBE": "Converged in the same way at its own lattice constant (+1.4%), with a cutoff of 420 eV. Its points began at r²SCAN+rVV10's, and it had no search of its own for other sites or paths.", "search": "The learned potential PET-OMat-S v1.0.0, corrected to this case's 36 r²SCAN+rVV10 points, proposed the structures. From 11 unlike places it found 2 sites and traced 6 paths between sites, and 6 exchanges with one surface atom, of which DFT followed the lowest if it came within about 0.6 eV of the hops. Every energy here is DFT's, but which sites a saddle joins, and the stability of each point in other directions, rest on that corrected potential. An exchange that DFT didn't follow can still end far below the adatom's lowest site.", "left_out": "The energies have no zero-point or thermal part, and no spin–orbit coupling. The cell is neutral, and the surface has no defects but those named."}, "known_errors": ["No measurement on a strained, capped, alloyed or partly covered metal was compared. Against 87 measured barriers on flat faces, mostly of metals, r²SCAN+rVV10's median error is 26% (0.08 eV), more often too high than too low, which misses our mark of 20%. Between cases that share an adatom or a substrate and differ by over 0.1 eV, it has the right order in 169 of 186 pairs, with a mean error of 47% of the mean difference. The measurements have errors too, and those of different laboratories sometimes differ severalfold. On the 67 that all three have, the median errors are 25% in r²SCAN+rVV10, 26% in PBEsol and 19% in RPBE.", "Against 26 measured adsorption energies of metal atoms, nearly all on metals, r²SCAN+rVV10's median error is 26% (0.53 eV; always guessing the measured median gives 15%), and it binds too strongly in 21. That misses our mark of 10%.", "A harder search from other starts, begun on another potential, was made for 24 random cases of this sort. It changed none of 31 barriers by over 0.03 eV, and 2 more had a value in only one of the searches. Rearranged structures are only met by chance, and it met one over 0.1 eV below the usual search's lowest in 1 of those cases. In one its lowest site was 1.6 eV (20%) higher.", "In 15 random cases on flat metals, two more layers with a finer k-mesh and more vacuum changed barriers by a mean of 0.01 eV (2% of their mean size) and at most 0.03 eV, and adsorption energies by a mean of 0.04 eV (1% or less of their mean size) and at most 0.14 eV. In 1 case the larger cell gave no barrier. In one more the two cells' lowest sites were unlike structures, 2.8 eV apart.", "In 11 random cases on flat metals, a wider cell changed barriers by a mean of 0.01 eV (3% of their mean size) and at most 0.07 eV, and adsorption energies by a mean of 0.04 eV (1% of their mean size) and at most 0.11 eV. In one more the two cells' lowest sites were unlike structures, 1.1 eV apart."], "meanings": "An adsorption energy is from the clean slab and the free atom, and is negative where the atom binds. A barrier for hopping is the highest saddle on the lowest route that was found from the adatom's lowest site to a copy of it, less that site's energy. A structure counts as rearranged, and not as a site, if an atom of the slab has left its place, or if the adatom lies over 2 Å below where it would touch the slab from above (by covalent radii).", "energies_eV": {"barrier for hopping, in the easiest direction": {"r²SCAN+rVV10": 0.221, "PBEsol": 0.26, "RPBE": 0.222}, "barrier for hopping, in any other direction": {"r²SCAN+rVV10": 0.37, "PBEsol": 0.471, "RPBE": 0.416}, "adsorption energy": {"r²SCAN+rVV10": -4.175, "PBEsol": -5.028, "RPBE": -3.806}}, "agreement_between_methods": ["The barrier for hopping spans 0.039 eV among these 3 methods, or 17% of their mean size.", "The adsorption energy spans 1.222 eV among these 3 methods, or 28% of their mean size.", "They agree on the sign of each energy that more than one of them gives."], "rates_per_second": {"about": "At 25, 100, 250 and 400 °C, for crossing one copy of that saddle from the site that its barrier counts from, by transition-state theory with no tunnelling or recrossing. Every method takes r²SCAN+rVV10's prefactors, which treat the adatom alone, on a held slab, as a quantum harmonic oscillator. The prefactors haven't been checked against measurements, and an error of 0.1 eV in a barrier changes a rate 49-fold at 25 °C and 5.6-fold at 400 °C.", "hopping, in the easiest direction": {"prefactor": "2.0e12, 2.0e12, 2.0e12, 2.0e12 (from vibrations of 2.0, 4.0 and 5.2 THz at the site, and 3.9 and 5.3 THz across the saddle)", "r²SCAN+rVV10": "3.7e8, 2.1e9, 1.5e10, 4.4e10", "PBEsol": "8.0e7, 6.1e8, 6.2e9, 2.2e10", "RPBE": "3.5e8, 2.0e9, 1.4e10, 4.3e10", "fastest_over_slowest": "4.6, 3.4, 2.4, 2"}, "hopping, in any other direction": {"prefactor": "2.2e12, 2.2e12, 2.2e12, 2.2e12 (from vibrations of 2.0, 4.0 and 5.2 THz at the site, and 3.3 and 5.6 THz across the saddle)", "r²SCAN+rVV10": "1.2e6, 2.2e7, 6.0e8, 3.8e9", "PBEsol": "2.4e4, 9.7e5, 6.4e7, 6.6e8", "RPBE": "2.1e5, 5.3e6, 2.2e8, 1.7e9", "fastest_over_slowest": "51, 23, 9.4, 5.7"}}, "routes_in_r²SCAN+rVV10": {"barrier for hopping, in the easiest direction": "On the corrected potential the route has 4 moves, of 2.1, 2.8, 2.1 and 2.8 Å, and advances by (0.0, -9.3) Å.", "barrier for hopping, in any other direction": "On the corrected potential the route has 3 moves, of 2.1, 2.7 and 2.1 Å, and advances by (2.7, 0.0) Å."}, "sites_and_saddles_in_r²SCAN+rVV10": {"lowest site": {"place": "a bridge", "nearest_neighbours_A": "2 Mo at 2.43, 1 Mo at 2.74, 1 Mo at 2.76", "height_over_the_clean_slab's_outermost_atom_A": 1.81, "most_displaced_atom_of_the_slab": "Mo, by 0.10 Å", "adatom's_Bader_charge_e": -0.13, "adatom's_Hirshfeld_moment_muB": 2.04, "cell's_moment_muB": 2.03, "change_in_the_work_function_eV": -0.38, "atoms_around_the_adatom_A": "Co 0.00 0.00 0.00; Mo -0.94 -1.18 -1.91; Mo 0.98 1.28 -1.82; Mo -1.73 1.21 -1.75; Mo 1.80 -1.08 -1.78; Mo 0.91 -3.43 -1.80; Mo 0.06 3.58 -1.84; Mo -0.30 0.13 -4.17; Mo -3.60 -1.10 -1.86"}, "saddle of the hop in the easiest direction": {"energy_over_the_lowest_site_eV": 0.221, "place": "0.2 Å from a bridge", "nearest_neighbours_A": "1 Mo at 2.39, 1 Mo at 2.43", "height_over_the_clean_slab's_outermost_atom_A": 1.88, "most_displaced_atom_of_the_slab": "Mo, by 0.16 Å", "adatom's_Bader_charge_e": -0.09, "adatom's_Hirshfeld_moment_muB": 2.0, "cell's_moment_muB": 1.95, "change_in_the_work_function_eV": -0.43, "adatom's_rough_share_of_the_motion_along_the_path": 0.96, "atoms_around_the_adatom_A": "Co 0.00 0.00 0.00; Mo -1.40 -0.10 -1.93; Mo 1.52 -0.17 -1.89; Mo 0.53 2.13 -1.88; Mo -0.41 -2.41 -1.90; Mo -2.19 2.23 -1.90; Mo 2.31 -2.51 -1.92"}, "saddle of the hop in another direction": {"energy_over_the_lowest_site_eV": 0.37, "place": "a bridge", "nearest_neighbours_A": "1 Mo at 2.42, 1 Mo at 2.43", "height_over_the_clean_slab's_outermost_atom_A": 1.99, "most_displaced_atom_of_the_slab": "Mo, by 0.13 Å", "adatom's_Bader_charge_e": -0.04, "adatom's_Hirshfeld_moment_muB": 2.02, "cell's_moment_muB": 1.9, "change_in_the_work_function_eV": -0.48, "adatom's_rough_share_of_the_motion_along_the_path": 0.95, "atoms_around_the_adatom_A": "Co 0.00 0.00 0.00; Mo -0.53 -1.25 -2.01; Mo 0.41 1.21 -2.07; Mo 2.14 -1.19 -1.92; Mo -2.25 1.13 -1.97; Mo 3.11 1.14 -2.03; Mo -3.20 -1.22 -1.95; Mo -0.45 3.51 -1.99"}, "other site 1": {"energy_over_the_lowest_site_eV": 0.042, "place": "0.2 Å from a bridge", "nearest_neighbours_A": "1 Mo at 2.45, 1 Mo at 2.46, 1 Mo at 2.65, 1 Mo at 2.90", "height_over_the_clean_slab's_outermost_atom_A": 1.84, "most_displaced_atom_of_the_slab": "Mo, by 0.10 Å", "adatom's_Bader_charge_e": -0.13, "adatom's_Hirshfeld_moment_muB": 2.0, "cell's_moment_muB": 1.82, "change_in_the_work_function_eV": -0.39, "atoms_around_the_adatom_A": "Co 0.00 0.00 0.00; Mo 0.83 -1.36 -1.87; Mo -1.09 1.08 -1.93; Mo 1.67 1.02 -1.80; Mo -1.87 -1.31 -1.79; Mo 0.80 3.33 -1.81; Mo -0.09 -3.67 -1.88; Mo 3.50 -1.32 -1.82"}}, "clean_surface": {"work_function_eV": {"r²SCAN+rVV10": 5.18, "PBEsol": 5.07, "RPBE": 4.79}, "top_layer's_d_band_centre_from_the_Fermi_level_eV": {"r²SCAN+rVV10": {"Mo": -0.12}}}, "free_atom": {"moment_muB": {"r²SCAN+rVV10": 3.0, "PBEsol": 3.0, "RPBE": 3.0}}, "notes_on_the_results": {"doubts": ["The methods give the adatom unlike spins at its lowest site, with 2.0 μB in r²SCAN+rVV10, 0.9 μB in PBEsol and 1.4 μB in RPBE."]}, "run_times": ["r²SCAN+rVV10 relaxation of a bulk metal in the DFT code (2 atoms): 12 s on 8 vCPUs (AMD EPYC).", "r²SCAN+rVV10 relaxation of a clean slab (80 atoms): 664 s on 16 vCPUs (AMD EPYC).", "search for sites and paths on the learned potential PET-OMat-S v1.0.0 (81 atoms): 543 s on 8 vCPUs (AMD EPYC).", "r²SCAN+rVV10 single points that steer the search in the DFT code, 7 runs (81 atoms): 338 to 1,172 s each on 16 vCPUs (AMD EPYC, Intel Xeon).", "search for sites and paths on the learned potential PET-OMat-S v1.0.0, corrected to the DFT points so far, 4 runs (81 atoms): 135 to 648 s each on 8 vCPUs (AMD EPYC, Intel Xeon).", "r²SCAN+rVV10 points that settle a minimum, and its search for lower states, in the DFT code, 2 runs (81 atoms): 1,052 to 1,511 s each on 16 vCPUs (AMD EPYC).", "r²SCAN+rVV10 points that settle a saddle, and its search for lower states, in the DFT code, 4 runs (81 atoms): 1,348 to 3,776 s each on 16 vCPUs (AMD EPYC, Intel Xeon).", "r²SCAN+rVV10 single point of a clean slab, with the search for lower states, in the DFT code (80 atoms): 1,206 s on 16 vCPUs (Intel Xeon).", "r²SCAN+rVV10 states of a free atom in the DFT code (1 atoms): 152 s on 8 vCPUs (AMD EPYC).", "r²SCAN+rVV10 single points for the adatom's vibrations in the DFT code, 3 runs (81 atoms): 1,502 to 3,283 s each on 16 vCPUs (AMD EPYC, Intel Xeon).", "PBEsol relaxation of a bulk metal in the DFT code (2 atoms): 8 s on 8 vCPUs (AMD EPYC).", "PBEsol relaxation of a clean slab, 2 runs (80 atoms): 49 to 281 s each on 16 vCPUs (AMD EPYC).", "PBEsol single point of a clean slab, with the search for lower states, in the DFT code (80 atoms): 329 s on 16 vCPUs (Intel Xeon).", "PBEsol states of a free atom in the DFT code (1 atoms): 26 s on 8 vCPUs (AMD EPYC).", "PBEsol points that settle a minimum, and its search for lower states, in the DFT code, 2 runs (81 atoms): 512 to 569 s each on 16 vCPUs (AMD EPYC).", "PBEsol points that settle a saddle, and its search for lower states, in the DFT code, 3 runs (81 atoms): 947 to 2,059 s each on 16 vCPUs (Intel Xeon).", "RPBE relaxation of a bulk metal in the DFT code (2 atoms): 8 s on 8 vCPUs (AMD EPYC).", "RPBE relaxation of a clean slab, 2 runs (80 atoms): 49 to 347 s each on 16 vCPUs (AMD EPYC).", "RPBE single point of a clean slab, with the search for lower states, in the DFT code (80 atoms): 606 s on 16 vCPUs (Intel Xeon).", "RPBE states of a free atom in the DFT code (1 atoms): 30 s on 8 vCPUs (AMD EPYC).", "RPBE points that settle a minimum, and its search for lower states, in the DFT code, 2 runs (81 atoms): 457 to 489 s each on 16 vCPUs (AMD EPYC).", "RPBE points that settle a saddle, and its search for lower states, in the DFT code, 3 runs (81 atoms): 729 to 1,853 s each on 16 vCPUs (Intel Xeon)."]}